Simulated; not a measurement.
{"material": "amorphous B₀.₆Si₀.₄O₁.₂₄N₀.₃₁ on 4H-SiC", "family": "amorphous insulators on GaN and silicon carbide", "design": {"channel": "4H-SiC", "host": "B", "guest": "Si", "share": 0.4, "nitrogen": 0.2}, "what": "one periodic stack of amorphous B₀.₆Si₀.₄O₁.₂₄N₀.₃₁ and 4H-SiC(0001), with two interfaces", "formula": "B29C120H24N17O68Si139", "method": "Quenched from the melt with the learned potential PET-MAD, and partly relaxed in r²SCAN with the channel's inner planes held. The barriers use this stack's line-up, HSE06 edges for the channel, and dielectric-dependent PBE0 edges for the vibrating glass. The channel is two mirrored halves, whose backs are capped with hydrogen and face each other across a gap.", "check_against_measurements": {"summary": "Barriers for holes were compared with 18 photoemission values from three groups, mostly of simple oxides on GaN. A change of insulator within one group's values was 0.63 eV off, against 1.03 eV for predicting no change, but among the metal oxides alone it was hardly better than predicting no change. Barriers for electrons failed the same check (1.6 eV off, no better than no change), and oxynitrides, the interface's own dipole and the other properties are unchecked.", "properties": {"barrier for holes": {"bar": "missed, with an error in a change of 0.63 eV, where 0.5 was allowed and predicting no change gives 1.03", "least_change_taken_as_resolved": "0.65 eV"}}, "failed": {"barrier for electrons": "an error in a change of 1.63 eV, against a bar of 0.50 and 1.60 for predicting no change"}}, "known_limit": "Against 12 measured cases on GaN and SiC, ten of this method's conduction edges were within about 0.8 eV, as often high as low. MgO's was about 3 eV too low, and that of an oxide of Al and Ti 1.5 eV too high. So a change in the barrier for electrons between insulators was no better than predicting none.", "caveats": ["By our own rule, a cell is partly crystallised if its cations' strongest Bragg peak is over half a perfect crystal's. Glassy ones have 0.15 to 0.4 of it, and some lie between.", "The hybrid's gaps of these glasses can miss those of real films by about 2 eV either way. Silica's is 9.9 eV against a measured 8.9 (Afanas'ev and Stesmans, 2000), and MgO's barriers on GaN are 2.3 eV for holes and 0.1 for electrons, against a measured 1.2 and 2.8 (Supardan and colleagues, 2019)."], "quench_ps": 13.8, "partly_crystallised": false, "strongest_bragg_peak_of_the_cations": 0.192, "barriers_ev": {"electrons": 3.078, "holes": 2.04}, "r2scan_gap_at_one_k_point_ev": 2.999, "largest_force_left_ev_angstrom": 0.116, "structure_from_learned_potential": {"lattice_angstrom": [[9.228, 5.328, 0.0], [-9.228, 5.328, 0.0], [0.0, 0.0, 46.929]], "sites_fractional": [["Si", 0.9976, 0.5005, 0.5829], ["Si", 0.1696, 0.8379, 0.5837], ["Si", 0.9956, 0.9897, 0.5851], ["Si", 0.1567, 0.3284, 0.5837], ["Si", 0.3327, 0.6694, 0.5835], ["Si", 0.3308, 0.1661, 0.581], ["Si", 0.4866, 0.4909, 0.5851], ["Si", 0.6641, 0.8313, 0.5841], ["Si", 0.4966, 0.0035, 0.5848], ["Si", 0.6689, 0.3399, 0.5839], ["Si", 0.8358, 0.6685, 0.5829], ["Si", 0.8365, 0.1684, 0.5837], ["C", 0.1658, 0.6686, 0.5712], ["C", 0.3333, 0.0002, 0.5689], ["C", 0.1602, 0.1624, 0.5709], ["C", 0.3266, 0.498, 0.5709], ["C", 0.5003, 0.8371, 0.5711], ["C", 0.4994, 0.3338, 0.5705], ["C", 0.661, 0.6614, 0.5722], ["C", 0.8327, 0.9979, 0.5715], ["C", 0.6669, 0.1685, 0.5724], ["C", 0.8329, 0.5019, 0.5692], ["C", 0.0014, 0.8327, 0.5697], ["C", 0.9973, 0.3344, 0.5695], ["Si", 0.1664, 0.6671, 0.5304], ["Si", 0.3333, 0.9996, 0.5295], ["Si", 0.1647, 0.1653, 0.5303], ["Si", 0.3321, 0.4996, 0.5304], ["Si", 0.5003, 0.8345, 0.5305], ["Si", 0.5005, 0.3341, 0.5301], ["Si", 0.6651, 0.6651, 0.5309], ["Si", 0.8335, 0.9996, 0.5306], ["Si", 0.6666, 0.167, 0.5308], ["Si", 0.8332, 0.5004, 0.5297], ["Si", 0.0007, 0.8335, 0.5299], ["Si", 0.9997, 0.3337, 0.5298], ["C", 0.1667, 0.5, 0.517], ["C", 0.3333, 0.8333, 0.517], ["C", 0.1667, 1.0, 0.517], ["C", 0.3333, 0.3333, 0.517], ["C", 0.5, 0.6667, 0.517], ["C", 0.5, 0.1667, 0.517], ["C", 0.6667, 0.5, 0.517], ["C", 0.8333, 0.8333, 0.517], ["C", 0.6667, 1.0, 0.517], ["C", 0.8333, 0.3333, 0.517], ["C", 0.0, 0.6667, 0.517], ["C", 0.0, 0.1667, 0.517], ["Si", 0.1667, 0.5, 0.4766], ["Si", 0.3333, 0.8333, 0.4766], ["Si", 0.1667, 1.0, 0.4766], ["Si", 0.3333, 0.3333, 0.4766], ["Si", 0.5, 0.6667, 0.4766], ["Si", 0.5, 0.1667, 0.4766], ["Si", 0.6667, 0.5, 0.4766], ["Si", 0.8333, 0.8333, 0.4766], ["Si", 0.6667, 1.0, 0.4766], ["Si", 0.8333, 0.3333, 0.4766], ["Si", 0.0, 0.6667, 0.4766], ["Si", 0.0, 0.1667, 0.4766], ["C", 0.1667, 0.6667, 0.4632], ["C", 0.3333, 0.0, 0.4632], ["C", 0.1667, 0.1667, 0.4632], ["C", 0.3333, 0.5, 0.4632], ["C", 0.5, 0.8333, 0.4632], ["C", 0.5, 0.3333, 0.4632], ["C", 0.6667, 0.6667, 0.4632], ["C", 0.8333, 0.0, 0.4632], ["C", 0.6667, 0.1667, 0.4632], ["C", 0.8333, 0.5, 0.4632], ["C", 0.0, 0.8333, 0.4632], ["C", 0.0, 0.3333, 0.4632], ["Si", 0.1667, 0.6667, 0.423], ["Si", 0.3333, 0.0, 0.423], ["Si", 0.1667, 0.1667, 0.423], ["Si", 0.3333, 0.5, 0.423], ["Si", 0.5, 0.8333, 0.423], ["Si", 0.5, 0.3333, 0.423], ["Si", 0.6667, 0.6667, 0.423], ["Si", 0.8333, 0.0, 0.423], ["Si", 0.6667, 0.1667, 0.423], ["Si", 0.8333, 0.5, 0.423], ["Si", 0.0, 0.8333, 0.423], ["Si", 0.0, 0.3333, 0.423], ["C", 1.0, 0.5, 0.4097], ["C", 0.1667, 0.8333, 0.4097], ["C", 0.0, 0.0, 0.4097], ["C", 0.1667, 0.3333, 0.4097], ["C", 0.3333, 0.6667, 0.4097], ["C", 0.3333, 0.1667, 0.4097], ["C", 0.5, 0.5, 0.4097], ["C", 0.6667, 0.8333, 0.4097], ["C", 0.5, 1.0, 0.4097], ["C", 0.6667, 0.3333, 0.4097], ["C", 0.8333, 0.6667, 0.4097], ["C", 0.8333, 0.1667, 0.4097], ["Si", 1.0, 0.5, 0.3693], ["Si", 0.1667, 0.8333, 0.3693], ["Si", 0.0, 0.0, 0.3693], ["Si", 0.1667, 0.3333, 0.3693], ["Si", 0.3333, 0.6667, 0.3693], ["Si", 0.3333, 0.1667, 0.3693], ["Si", 0.5, 0.5, 0.3693], ["Si", 0.6667, 0.8333, 0.3693], ["Si", 0.5, 1.0, 0.3693], ["Si", 0.6667, 0.3333, 0.3693], ["Si", 0.8333, 0.6667, 0.3693], ["Si", 0.8333, 0.1667, 0.3693], ["C", 0.1667, 0.6667, 0.3559], ["C", 0.3333, 0.0, 0.3559], ["C", 0.1667, 0.1667, 0.3559], ["C", 0.3333, 0.5, 0.3559], ["C", 0.5, 0.8333, 0.3559], ["C", 0.5, 0.3333, 0.3559], ["C", 0.6667, 0.6667, 0.3559], ["C", 0.8333, 0.0, 0.3559], ["C", 0.6667, 0.1667, 0.3559], ["C", 0.8333, 0.5, 0.3559], ["C", 0.0, 0.8333, 0.3559], ["C", 0.0, 0.3333, 0.3559], ["H", 0.1667, 0.6667, 0.3331], ["H", 0.3333, 0.0, 0.3331], ["H", 0.1667, 0.1667, 0.3331], ["H", 0.3333, 0.5, 0.3331], ["H", 0.5, 0.8333, 0.3331], ["H", 0.5, 0.3333, 0.3331], ["H", 0.6667, 0.6667, 0.3331], ["H", 0.8333, 0.0, 0.3331], ["H", 0.6667, 0.1667, 0.3331], ["H", 0.8333, 0.5, 0.3331], ["H", 0.0, 0.8333, 0.3331], ["H", 0.0, 0.3333, 0.3331], ["Si", 0.9907, 0.4966, 0.0016], ["Si", 0.1622, 0.8277, 0.0004], ["Si", 0.0042, 0.0058, 0.9986], ["Si", 0.1633, 0.3412, 0.0014], ["Si", 0.3377, 0.6747, 0.0003], ["Si", 0.3297, 0.1797, 0.996], ["Si", 0.4979, 0.5005, 0.9991], ["Si", 0.6719, 0.8408, 0.0002], ["Si", 0.4978, 0.9993, 0.0006], ["Si", 0.6659, 0.3341, 0.0012], ["Si", 0.8324, 0.6692, 0.9998], ["Si", 0.8348, 0.168, 0.001], ["C", 0.1653, 0.664, 0.0136], ["C", 0.3295, 0.005, 0.0105], ["C", 0.1662, 0.1724, 0.0126], ["C", 0.3345, 0.5048, 0.0129], ["C", 0.5034, 0.8371, 0.0144], ["C", 0.4977, 0.3341, 0.0123], ["C", 0.6648, 0.6687, 0.012], ["C", 0.8375, 0.0028, 0.014], ["C", 0.6654, 0.1665, 0.0131], ["C", 0.8296, 0.5034, 0.0146], ["C", 0.9996, 0.8365, 0.0128], ["C", 0.9967, 0.3347, 0.0154], ["Si", 0.1666, 0.6659, 0.0538], ["Si", 0.3324, 0.0018, 0.0526], ["Si", 0.1666, 0.1672, 0.0532], ["Si", 0.3337, 0.5011, 0.0535], ["Si", 0.501, 0.8339, 0.0541], ["Si", 0.4987, 0.3328, 0.0532], ["Si", 0.6661, 0.6668, 0.0532], ["Si", 0.8346, 0.0006, 0.0538], ["Si", 0.6666, 0.1664, 0.0537], ["Si", 0.8329, 0.5009, 0.0542], ["Si", 0.9998, 0.8341, 0.0534], ["Si", 0.9994, 0.3333, 0.0546], ["C", 0.1667, 0.5, 0.0669], ["C", 0.3333, 0.8333, 0.0669], ["C", 0.1667, 1.0, 0.0669], ["C", 0.3333, 0.3333, 0.0669], ["C", 0.5, 0.6667, 0.0669], ["C", 0.5, 0.1667, 0.0669], ["C", 0.6667, 0.5, 0.0669], ["C", 0.8333, 0.8333, 0.0669], ["C", 0.6667, 1.0, 0.0669], ["C", 0.8333, 0.3333, 0.0669], ["C", 0.0, 0.6667, 0.0669], ["C", 0.0, 0.1667, 0.0669], ["Si", 0.1667, 0.5, 0.1073], ["Si", 0.3333, 0.8333, 0.1073], ["Si", 0.1667, 1.0, 0.1073], ["Si", 0.3333, 0.3333, 0.1073], ["Si", 0.5, 0.6667, 0.1073], ["Si", 0.5, 0.1667, 0.1073], ["Si", 0.6667, 0.5, 0.1073], ["Si", 0.8333, 0.8333, 0.1073], ["Si", 0.6667, 1.0, 0.1073], ["Si", 0.8333, 0.3333, 0.1073], ["Si", 0.0, 0.6667, 0.1073], ["Si", 0.0, 0.1667, 0.1073], ["C", 0.1667, 0.6667, 0.1207], ["C", 0.3333, 0.0, 0.1207], ["C", 0.1667, 0.1667, 0.1207], ["C", 0.3333, 0.5, 0.1207], ["C", 0.5, 0.8333, 0.1207], ["C", 0.5, 0.3333, 0.1207], ["C", 0.6667, 0.6667, 0.1207], ["C", 0.8333, 0.0, 0.1207], ["C", 0.6667, 0.1667, 0.1207], ["C", 0.8333, 0.5, 0.1207], ["C", 0.0, 0.8333, 0.1207], ["C", 0.0, 0.3333, 0.1207], ["Si", 0.1667, 0.6667, 0.161], ["Si", 0.3333, 0.0, 0.161], ["Si", 0.1667, 0.1667, 0.161], ["Si", 0.3333, 0.5, 0.161], ["Si", 0.5, 0.8333, 0.161], ["Si", 0.5, 0.3333, 0.161], ["Si", 0.6667, 0.6667, 0.161], ["Si", 0.8333, 0.0, 0.161], ["Si", 0.6667, 0.1667, 0.161], ["Si", 0.8333, 0.5, 0.161], ["Si", 0.0, 0.8333, 0.161], ["Si", 0.0, 0.3333, 0.161], ["C", 1.0, 0.5, 0.1743], ["C", 0.1667, 0.8333, 0.1743], ["C", 0.0, 0.0, 0.1743], ["C", 0.1667, 0.3333, 0.1743], ["C", 0.3333, 0.6667, 0.1743], ["C", 0.3333, 0.1667, 0.1743], ["C", 0.5, 0.5, 0.1743], ["C", 0.6667, 0.8333, 0.1743], ["C", 0.5, 1.0, 0.1743], ["C", 0.6667, 0.3333, 0.1743], ["C", 0.8333, 0.6667, 0.1743], ["C", 0.8333, 0.1667, 0.1743], ["Si", 1.0, 0.5, 0.2146], ["Si", 0.1667, 0.8333, 0.2146], ["Si", 0.0, 0.0, 0.2146], ["Si", 0.1667, 0.3333, 0.2146], ["Si", 0.3333, 0.6667, 0.2146], ["Si", 0.3333, 0.1667, 0.2146], ["Si", 0.5, 0.5, 0.2146], ["Si", 0.6667, 0.8333, 0.2146], ["Si", 0.5, 1.0, 0.2146], ["Si", 0.6667, 0.3333, 0.2146], ["Si", 0.8333, 0.6667, 0.2146], ["Si", 0.8333, 0.1667, 0.2146], ["C", 0.1667, 0.6667, 0.228], ["C", 0.3333, 0.0, 0.228], ["C", 0.1667, 0.1667, 0.228], ["C", 0.3333, 0.5, 0.228], ["C", 0.5, 0.8333, 0.228], ["C", 0.5, 0.3333, 0.228], ["C", 0.6667, 0.6667, 0.228], ["C", 0.8333, 0.0, 0.228], ["C", 0.6667, 0.1667, 0.228], ["C", 0.8333, 0.5, 0.228], ["C", 0.0, 0.8333, 0.228], ["C", 0.0, 0.3333, 0.228], ["H", 0.1667, 0.6667, 0.2508], ["H", 0.3333, 0.0, 0.2508], ["H", 0.1667, 0.1667, 0.2508], ["H", 0.3333, 0.5, 0.2508], ["H", 0.5, 0.8333, 0.2508], ["H", 0.5, 0.3333, 0.2508], ["H", 0.6667, 0.6667, 0.2508], ["H", 0.8333, 0.0, 0.2508], ["H", 0.6667, 0.1667, 0.2508], ["H", 0.8333, 0.5, 0.2508], ["H", 0.0, 0.8333, 0.2508], ["H", 0.0, 0.3333, 0.2508], ["Si", 0.7586, 0.4175, 0.6937], ["Si", 0.6647, 0.2528, 0.8254], ["B", 0.1453, 0.2745, 0.8531], ["O", 0.8311, 0.3936, 0.8263], ["N", 0.3019, 0.5335, 0.6574], ["O", 0.7344, 0.7857, 0.6641], ["O", 0.598, 0.4002, 0.6884], ["O", 0.5452, 0.6743, 0.9067], ["O", 0.4855, 0.9324, 0.6988], ["O", 0.5781, 0.2845, 0.8507], ["N", 0.857, 0.168, 0.9641], ["N", 0.1339, 0.3116, 0.6205], ["N", 0.3479, 0.1638, 0.7579], ["B", 0.0642, 0.774, 0.6801], ["B", 0.0366, 0.244, 0.7827], ["B", 0.2514, 0.0288, 0.7717], ["Si", 0.5014, 0.7962, 0.8973], ["O", 0.5428, 0.4122, 0.8886], ["O", 0.8172, 0.5069, 0.7229], ["O", 0.646, 0.0933, 0.8305], ["Si", 0.8922, 0.525, 0.8504], ["O", 0.7001, 0.0264, 0.6704], ["Si", 0.3912, 0.6519, 0.8475], ["O", 0.0118, 0.1252, 0.7987], ["B", 0.1163, 0.8299, 0.9415], ["O", 0.832, 0.6665, 0.965], ["O", 0.223, 0.3311, 0.8288], ["O", 0.4507, 0.5056, 0.6899], ["B", 0.3258, 0.6355, 0.737], ["O", 0.1059, 0.9482, 0.7678], ["O", 0.1239, 0.1048, 0.9061], ["O", 0.9711, 0.247, 0.663], ["O", 0.9548, 0.469, 0.8758], ["O", 0.6937, 0.3772, 0.6186], ["B", 0.642, 0.803, 0.6467], ["B", 0.7681, 0.0478, 0.8935], ["Si", 0.3307, 0.0231, 0.6315], ["O", 0.8641, 0.1818, 0.6182], ["O", 0.0081, 0.6927, 0.8434], ["O", 0.5229, 0.7927, 0.8313], ["O", 0.1146, 0.3855, 0.7914], ["B", 0.4342, 0.8432, 0.9525], ["N", 0.9474, 0.4559, 0.9659], ["O", 0.7022, 0.8705, 0.9653], ["O", 0.8196, 0.0103, 0.9169], ["O", 0.6691, 0.8251, 0.6185], ["B", 0.541, 0.4716, 0.7034], ["O", 0.408, 0.5995, 0.7535], ["O", 0.3561, 0.4036, 0.9204], ["O", 0.9954, 0.7468, 0.9256], ["O", 0.454, 0.8537, 0.9241], ["B", 0.8368, 0.7776, 0.6802], ["Si", 0.293, 0.3872, 0.6402], ["O", 0.193, 0.8692, 0.6191], ["N", 0.5519, 0.0756, 0.7461], ["O", 0.3219, 0.06, 0.6648], ["N", 0.2927, 0.6023, 0.7072], ["O", 0.885, 0.9714, 0.7491], ["O", 0.5962, 0.2431, 0.794], ["N", 0.0727, 0.1195, 0.8563], ["O", 0.7508, 0.5319, 0.861], ["O", 0.3297, 0.1573, 0.6156], ["Si", 0.9693, 0.0281, 0.8275], ["O", 0.4389, 0.4559, 0.6192], ["O", 0.4889, 0.9739, 0.9662], ["N", 0.6397, 0.9406, 0.8794], ["O", 0.3192, 0.3576, 0.7388], ["O", 0.9792, 0.4983, 0.6179], ["Si", 0.6479, 0.9511, 0.8427], ["Si", 0.1643, 0.0842, 0.9389], ["Si", 0.8335, 0.1702, 0.6846], ["Si", 0.466, 0.5071, 0.895], ["O", 0.9903, 0.8874, 0.8238], ["O", 0.1359, 0.7807, 0.9669], ["B", 0.9906, 0.2485, 0.6339], ["O", 0.8121, 0.735, 0.7077], ["Si", 0.9956, 0.3358, 0.9532], ["O", 0.1238, 0.3632, 0.8706], ["O", 0.8407, 0.1837, 0.8816], ["N", 0.575, 0.5143, 0.7332], ["N", 0.8326, 0.6984, 0.7654], ["O", 0.6769, 0.34, 0.9662], ["N", 0.1421, 0.736, 0.6944], ["O", 0.3035, 0.1698, 0.7071], ["O", 0.9811, 0.2261, 0.7558], ["O", 0.7999, 0.9678, 0.8322], ["O", 0.3612, 0.7092, 0.9657], ["B", 0.2038, 0.4334, 0.8145], ["N", 0.508, 0.793, 0.6585], ["O", 0.4814, 0.4842, 0.9643], ["B", 0.519, 0.0065, 0.7225], ["Si", 0.8448, 0.512, 0.6317], ["N", 0.9734, 0.8129, 0.6656], ["B", 0.4366, 0.4932, 0.7436], ["B", 0.9469, 0.8166, 0.6338], ["O", 0.3623, 0.7243, 0.8755], ["B", 0.8788, 0.6403, 0.9395], ["N", 0.31, 0.2201, 0.9587], ["B", 0.6223, 0.4087, 0.8664], ["B", 0.8069, 0.4267, 0.9536], ["B", 0.3247, 0.2317, 0.7337], ["B", 0.377, 0.6732, 0.6448], ["O", 0.3419, 0.689, 0.6177], ["O", 0.3347, 0.991, 0.7882], ["O", 0.2165, 0.9661, 0.9341], ["O", 0.1483, 0.3633, 0.967], ["B", 0.2181, 0.6884, 0.7114], ["O", 0.8499, 0.505, 0.6656], ["O", 0.9816, 0.9458, 0.62], ["Si", 0.844, 0.0111, 0.9507], ["N", 0.8664, 0.6765, 0.6197], ["Si", 0.9385, 0.8682, 0.7622], ["Si", 0.9816, 0.3426, 0.887], ["Si", 0.7615, 0.6171, 0.7351], ["B", 0.3044, 0.1699, 0.6777], ["B", 0.086, 0.0384, 0.8796], ["O", 0.2826, 0.2654, 0.6624], ["O", 0.0582, 0.8989, 0.8732], ["B", 0.3483, 0.5474, 0.6866], ["O", 0.2553, 0.7152, 0.7411], ["N", 0.0054, 0.0153, 0.9604], ["B", 0.9168, 0.1059, 0.7393], ["O", 0.8842, 0.1156, 0.7119], ["O", 0.8106, 0.5008, 0.9294], ["O", 0.0195, 0.3566, 0.9199], ["O", 0.4736, 0.016, 0.6199], ["O", 0.7674, 0.2714, 0.6941], ["B", 0.0195, 0.8259, 0.8471], ["Si", 0.4792, 0.1275, 0.7718], ["B", 0.383, 0.3702, 0.9475], ["O", 0.2661, 0.5731, 0.8234], ["O", 0.4243, 0.5317, 0.8623], ["B", 0.5612, 0.9184, 0.6758]]}, "structure_after_r2scan": {"lattice_angstrom": [[9.228, 5.328, 0.0], [-9.228, 5.328, 0.0], [0.0, 0.0, 46.929]], "sites_fractional": [["Si", 0.9991, 0.499, 0.5831], ["Si", 0.1714, 0.8366, 0.5838], ["Si", 0.9974, 0.9884, 0.5854], ["Si", 0.1602, 0.3285, 0.584], ["Si", 0.3357, 0.6686, 0.5843], ["Si", 0.3329, 0.165, 0.5813], ["Si", 0.4888, 0.4895, 0.585], ["Si", 0.6657, 0.8308, 0.5837], ["Si", 0.4988, 0.0024, 0.5846], ["Si", 0.6706, 0.339, 0.584], ["Si", 0.8376, 0.6675, 0.5834], ["Si", 0.8391, 0.1674, 0.5839], ["C", 0.1681, 0.6673, 0.5717], ["C", 0.3348, 0.9994, 0.5689], ["C", 0.1625, 0.1619, 0.5711], ["C", 0.3292, 0.4982, 0.5709], ["C", 0.5013, 0.8359, 0.571], ["C", 0.501, 0.3325, 0.5703], ["C", 0.6628, 0.6607, 0.5722], ["C", 0.8345, 0.9972, 0.5714], ["C", 0.6694, 0.168, 0.5725], ["C", 0.8348, 0.5012, 0.5692], ["C", 0.003, 0.8316, 0.5697], ["C", 0.9997, 0.3338, 0.5697], ["Si", 0.1668, 0.6669, 0.5307], ["Si", 0.3334, 0.9994, 0.5296], ["Si", 0.1649, 0.165, 0.5305], ["Si", 0.3324, 0.4997, 0.5306], ["Si", 0.5002, 0.8342, 0.5306], ["Si", 0.5008, 0.3338, 0.5302], ["Si", 0.6654, 0.6647, 0.531], ["Si", 0.834, 0.9996, 0.5307], ["Si", 0.667, 0.1668, 0.531], ["Si", 0.8335, 0.5003, 0.5298], ["Si", 0.0009, 0.8333, 0.53], ["Si", 0.0001, 0.3336, 0.53], ["C", 0.1667, 0.5, 0.517], ["C", 0.3333, 0.8333, 0.517], ["C", 0.1667, 1.0, 0.517], ["C", 0.3333, 0.3333, 0.517], ["C", 0.5, 0.6667, 0.517], ["C", 0.5, 0.1667, 0.517], ["C", 0.6667, 0.5, 0.517], ["C", 0.8333, 0.8333, 0.517], ["C", 0.6667, 1.0, 0.517], ["C", 0.8333, 0.3333, 0.517], ["C", 0.0, 0.6667, 0.517], ["C", 0.0, 0.1667, 0.517], ["Si", 0.1667, 0.5, 0.4766], ["Si", 0.3333, 0.8333, 0.4766], ["Si", 0.1667, 1.0, 0.4766], ["Si", 0.3333, 0.3333, 0.4766], ["Si", 0.5, 0.6667, 0.4766], ["Si", 0.5, 0.1667, 0.4766], ["Si", 0.6667, 0.5, 0.4766], ["Si", 0.8333, 0.8333, 0.4766], ["Si", 0.6667, 1.0, 0.4766], ["Si", 0.8333, 0.3333, 0.4766], ["Si", 0.0, 0.6667, 0.4766], ["Si", 0.0, 0.1667, 0.4766], ["C", 0.1667, 0.6667, 0.4632], ["C", 0.3333, 0.0, 0.4632], ["C", 0.1667, 0.1667, 0.4632], ["C", 0.3333, 0.5, 0.4632], ["C", 0.5, 0.8333, 0.4632], ["C", 0.5, 0.3333, 0.4632], ["C", 0.6667, 0.6667, 0.4632], ["C", 0.8333, 0.0, 0.4632], ["C", 0.6667, 0.1667, 0.4632], ["C", 0.8333, 0.5, 0.4632], ["C", 0.0, 0.8333, 0.4632], ["C", 0.0, 0.3333, 0.4632], ["Si", 0.1667, 0.6667, 0.423], ["Si", 0.3333, 0.0, 0.423], ["Si", 0.1667, 0.1667, 0.423], ["Si", 0.3333, 0.5, 0.423], ["Si", 0.5, 0.8333, 0.423], ["Si", 0.5, 0.3333, 0.423], ["Si", 0.6667, 0.6667, 0.423], ["Si", 0.8333, 0.0, 0.423], ["Si", 0.6667, 0.1667, 0.423], ["Si", 0.8333, 0.5, 0.423], ["Si", 0.0, 0.8333, 0.423], ["Si", 0.0, 0.3333, 0.423], ["C", 1.0, 0.5, 0.4097], ["C", 0.1667, 0.8333, 0.4097], ["C", 0.0, 0.0, 0.4097], ["C", 0.1667, 0.3333, 0.4097], ["C", 0.3333, 0.6667, 0.4097], ["C", 0.3333, 0.1667, 0.4097], ["C", 0.5, 0.5, 0.4097], ["C", 0.6667, 0.8333, 0.4097], ["C", 0.5, 1.0, 0.4097], ["C", 0.6667, 0.3333, 0.4097], ["C", 0.8333, 0.6667, 0.4097], ["C", 0.8333, 0.1667, 0.4097], ["Si", 1.0, 0.5, 0.3693], ["Si", 0.1667, 0.8333, 0.3693], ["Si", 0.0, 0.0, 0.3693], ["Si", 0.1667, 0.3333, 0.3693], ["Si", 0.3333, 0.6667, 0.3693], ["Si", 0.3333, 0.1667, 0.3693], ["Si", 0.5, 0.5, 0.3693], ["Si", 0.6667, 0.8333, 0.3693], ["Si", 0.5, 1.0, 0.3693], ["Si", 0.6667, 0.3333, 0.3693], ["Si", 0.8333, 0.6667, 0.3693], ["Si", 0.8333, 0.1667, 0.3693], ["C", 0.1667, 0.6667, 0.3559], ["C", 0.3333, 0.0, 0.3559], ["C", 0.1667, 0.1667, 0.3559], ["C", 0.3333, 0.5, 0.3559], ["C", 0.5, 0.8333, 0.3559], ["C", 0.5, 0.3333, 0.3559], ["C", 0.6667, 0.6667, 0.3559], ["C", 0.8333, 0.0, 0.3559], ["C", 0.6667, 0.1667, 0.3559], ["C", 0.8333, 0.5, 0.3559], ["C", 0.0, 0.8333, 0.3559], ["C", 0.0, 0.3333, 0.3559], ["H", 0.1667, 0.6667, 0.3331], ["H", 0.3333, 0.0, 0.3331], ["H", 0.1667, 0.1667, 0.3331], ["H", 0.3333, 0.5, 0.3331], ["H", 0.5, 0.8333, 0.3331], ["H", 0.5, 0.3333, 0.3331], ["H", 0.6667, 0.6667, 0.3331], ["H", 0.8333, 0.0, 0.3331], ["H", 0.6667, 0.1667, 0.3331], ["H", 0.8333, 0.5, 0.3331], ["H", 0.0, 0.8333, 0.3331], ["H", 0.0, 0.3333, 0.3331], ["Si", 0.9914, 0.4938, 0.0012], ["Si", 0.1619, 0.8244, 0.0004], ["Si", 0.005, 0.0033, 0.999], ["Si", 0.1641, 0.3392, 0.0017], ["Si", 0.338, 0.6721, 0.0003], ["Si", 0.3303, 0.1769, 0.9963], ["Si", 0.4981, 0.4984, 0.9992], ["Si", 0.6723, 0.8385, 0.0004], ["Si", 0.4974, 0.9963, 0.0001], ["Si", 0.6661, 0.3319, 0.001], ["Si", 0.8322, 0.6668, 0.9998], ["Si", 0.8349, 0.1651, 0.001], ["C", 0.1657, 0.6616, 0.0136], ["C", 0.3295, 0.0022, 0.0104], ["C", 0.1668, 0.1706, 0.0129], ["C", 0.3352, 0.5031, 0.0131], ["C", 0.5038, 0.8352, 0.0144], ["C", 0.4988, 0.3325, 0.0125], ["C", 0.665, 0.6667, 0.012], ["C", 0.8377, 0.0007, 0.0142], ["C", 0.6651, 0.1641, 0.0129], ["C", 0.8302, 0.5013, 0.0144], ["C", 0.9997, 0.8339, 0.0129], ["C", 0.997, 0.3325, 0.0155], ["Si", 0.1664, 0.6651, 0.0537], ["Si", 0.3323, 0.0012, 0.0525], ["Si", 0.1665, 0.1668, 0.0533], ["Si", 0.3339, 0.501, 0.0535], ["Si", 0.5011, 0.8336, 0.0539], ["Si", 0.499, 0.3325, 0.0532], ["Si", 0.666, 0.6664, 0.0531], ["Si", 0.8346, 0.0003, 0.0539], ["Si", 0.6664, 0.1658, 0.0535], ["Si", 0.833, 0.5006, 0.054], ["Si", 0.9997, 0.8336, 0.0534], ["Si", 0.9993, 0.333, 0.0545], ["C", 0.1667, 0.5, 0.0669], ["C", 0.3333, 0.8333, 0.0669], ["C", 0.1667, 1.0, 0.0669], ["C", 0.3333, 0.3333, 0.0669], ["C", 0.5, 0.6667, 0.0669], ["C", 0.5, 0.1667, 0.0669], ["C", 0.6667, 0.5, 0.0669], ["C", 0.8333, 0.8333, 0.0669], ["C", 0.6667, 1.0, 0.0669], ["C", 0.8333, 0.3333, 0.0669], ["C", 0.0, 0.6667, 0.0669], ["C", 0.0, 0.1667, 0.0669], ["Si", 0.1667, 0.5, 0.1073], ["Si", 0.3333, 0.8333, 0.1073], ["Si", 0.1667, 1.0, 0.1073], ["Si", 0.3333, 0.3333, 0.1073], ["Si", 0.5, 0.6667, 0.1073], ["Si", 0.5, 0.1667, 0.1073], ["Si", 0.6667, 0.5, 0.1073], ["Si", 0.8333, 0.8333, 0.1073], ["Si", 0.6667, 1.0, 0.1073], ["Si", 0.8333, 0.3333, 0.1073], ["Si", 0.0, 0.6667, 0.1073], ["Si", 0.0, 0.1667, 0.1073], ["C", 0.1667, 0.6667, 0.1207], ["C", 0.3333, 0.0, 0.1207], ["C", 0.1667, 0.1667, 0.1207], ["C", 0.3333, 0.5, 0.1207], ["C", 0.5, 0.8333, 0.1207], ["C", 0.5, 0.3333, 0.1207], ["C", 0.6667, 0.6667, 0.1207], ["C", 0.8333, 0.0, 0.1207], ["C", 0.6667, 0.1667, 0.1207], ["C", 0.8333, 0.5, 0.1207], ["C", 0.0, 0.8333, 0.1207], ["C", 0.0, 0.3333, 0.1207], ["Si", 0.1667, 0.6667, 0.161], ["Si", 0.3333, 0.0, 0.161], ["Si", 0.1667, 0.1667, 0.161], ["Si", 0.3333, 0.5, 0.161], ["Si", 0.5, 0.8333, 0.161], ["Si", 0.5, 0.3333, 0.161], ["Si", 0.6667, 0.6667, 0.161], ["Si", 0.8333, 0.0, 0.161], ["Si", 0.6667, 0.1667, 0.161], ["Si", 0.8333, 0.5, 0.161], ["Si", 0.0, 0.8333, 0.161], ["Si", 0.0, 0.3333, 0.161], ["C", 1.0, 0.5, 0.1743], ["C", 0.1667, 0.8333, 0.1743], ["C", 0.0, 0.0, 0.1743], ["C", 0.1667, 0.3333, 0.1743], ["C", 0.3333, 0.6667, 0.1743], ["C", 0.3333, 0.1667, 0.1743], ["C", 0.5, 0.5, 0.1743], ["C", 0.6667, 0.8333, 0.1743], ["C", 0.5, 1.0, 0.1743], ["C", 0.6667, 0.3333, 0.1743], ["C", 0.8333, 0.6667, 0.1743], ["C", 0.8333, 0.1667, 0.1743], ["Si", 1.0, 0.5, 0.2146], ["Si", 0.1667, 0.8333, 0.2146], ["Si", 0.0, 0.0, 0.2146], ["Si", 0.1667, 0.3333, 0.2146], ["Si", 0.3333, 0.6667, 0.2146], ["Si", 0.3333, 0.1667, 0.2146], ["Si", 0.5, 0.5, 0.2146], ["Si", 0.6667, 0.8333, 0.2146], ["Si", 0.5, 1.0, 0.2146], ["Si", 0.6667, 0.3333, 0.2146], ["Si", 0.8333, 0.6667, 0.2146], ["Si", 0.8333, 0.1667, 0.2146], ["C", 0.1667, 0.6667, 0.228], ["C", 0.3333, 0.0, 0.228], ["C", 0.1667, 0.1667, 0.228], ["C", 0.3333, 0.5, 0.228], ["C", 0.5, 0.8333, 0.228], ["C", 0.5, 0.3333, 0.228], ["C", 0.6667, 0.6667, 0.228], ["C", 0.8333, 0.0, 0.228], ["C", 0.6667, 0.1667, 0.228], ["C", 0.8333, 0.5, 0.228], ["C", 0.0, 0.8333, 0.228], ["C", 0.0, 0.3333, 0.228], ["H", 0.1667, 0.6667, 0.2508], ["H", 0.3333, 0.0, 0.2508], ["H", 0.1667, 0.1667, 0.2508], ["H", 0.3333, 0.5, 0.2508], ["H", 0.5, 0.8333, 0.2508], ["H", 0.5, 0.3333, 0.2508], ["H", 0.6667, 0.6667, 0.2508], ["H", 0.8333, 0.0, 0.2508], ["H", 0.6667, 0.1667, 0.2508], ["H", 0.8333, 0.5, 0.2508], ["H", 0.0, 0.8333, 0.2508], ["H", 0.0, 0.3333, 0.2508], ["Si", 0.7725, 0.4191, 0.6954], ["Si", 0.6773, 0.2461, 0.8259], ["B", 0.1539, 0.2584, 0.8529], ["O", 0.8448, 0.3832, 0.828], ["N", 0.3202, 0.534, 0.6583], ["O", 0.7609, 0.8092, 0.6614], ["O", 0.6051, 0.3858, 0.6916], ["O", 0.5524, 0.665, 0.9067], ["O", 0.4958, 0.9248, 0.7014], ["O", 0.5892, 0.2769, 0.8511], ["N", 0.8597, 0.1632, 0.9643], ["N", 0.1406, 0.3139, 0.6208], ["N", 0.3639, 0.1365, 0.7572], ["B", 0.0745, 0.7696, 0.6805], ["B", 0.0422, 0.2225, 0.7829], ["B", 0.2823, 0.0043, 0.7733], ["Si", 0.5075, 0.7859, 0.8971], ["O", 0.5526, 0.4045, 0.8888], ["O", 0.8337, 0.5227, 0.7229], ["O", 0.653, 0.0839, 0.8304], ["Si", 0.9057, 0.5147, 0.8518], ["O", 0.7067, 0.0337, 0.6724], ["Si", 0.3991, 0.6404, 0.8471], ["O", 0.0211, 0.1007, 0.7977], ["B", 0.1155, 0.8249, 0.942], ["O", 0.829, 0.6623, 0.965], ["O", 0.2343, 0.3155, 0.8289], ["O", 0.4525, 0.4861, 0.6916], ["B", 0.3293, 0.6227, 0.7382], ["O", 0.1374, 0.9087, 0.774], ["O", 0.1274, 0.096, 0.9063], ["O", 0.9797, 0.2507, 0.6629], ["O", 0.9677, 0.4588, 0.8772], ["O", 0.6946, 0.3759, 0.6186], ["B", 0.654, 0.8123, 0.6463], ["B", 0.7733, 0.037, 0.8932], ["Si", 0.3346, 0.0202, 0.6315], ["O", 0.8703, 0.18, 0.6183], ["O", 0.0238, 0.6816, 0.8453], ["O", 0.53, 0.7818, 0.831], ["O", 0.1142, 0.3623, 0.7928], ["B", 0.4375, 0.8374, 0.9522], ["N", 0.9468, 0.4492, 0.9655], ["O", 0.7038, 0.8673, 0.9657], ["O", 0.8223, 0.0012, 0.9171], ["O", 0.67, 0.8261, 0.6178], ["B", 0.5471, 0.4593, 0.7057], ["O", 0.4041, 0.5802, 0.7554], ["O", 0.3624, 0.3952, 0.9201], ["O", 0.9943, 0.7461, 0.9261], ["O", 0.4612, 0.8449, 0.9239], ["B", 0.8469, 0.7843, 0.6797], ["Si", 0.2997, 0.3838, 0.6406], ["O", 0.1962, 0.8673, 0.6191], ["N", 0.5938, 0.0812, 0.747], ["O", 0.3294, 0.0567, 0.6649], ["N", 0.303, 0.595, 0.708], ["O", 0.0076, 0.0065, 0.7402], ["O", 0.6168, 0.2469, 0.7942], ["N", 0.0801, 0.1038, 0.856], ["O", 0.7648, 0.5221, 0.8625], ["O", 0.3328, 0.154, 0.6157], ["Si", 0.9748, 0.0096, 0.8276], ["O", 0.4425, 0.4509, 0.6189], ["O", 0.4891, 0.9686, 0.9658], ["N", 0.6457, 0.9297, 0.879], ["O", 0.3339, 0.3386, 0.7428], ["O", 0.9793, 0.4929, 0.618], ["Si", 0.6547, 0.9413, 0.8423], ["Si", 0.1669, 0.0792, 0.9393], ["Si", 0.8483, 0.1728, 0.6859], ["Si", 0.4743, 0.498, 0.8949], ["O", 0.9893, 0.8652, 0.8259], ["O", 0.1318, 0.7722, 0.9672], ["B", 0.9971, 0.2499, 0.634], ["O", 0.8014, 0.7343, 0.706], ["Si", 0.9974, 0.3303, 0.9533], ["O", 0.1318, 0.3472, 0.8704], ["O", 0.8486, 0.1721, 0.881], ["N", 0.5842, 0.5123, 0.7348], ["N", 0.8465, 0.7226, 0.7633], ["O", 0.6775, 0.3371, 0.9661], ["N", 0.1522, 0.7303, 0.6947], ["O", 0.3093, 0.1636, 0.7074], ["O", 0.9867, 0.207, 0.7561], ["O", 0.8077, 0.9601, 0.8321], ["O", 0.3619, 0.7046, 0.9657], ["B", 0.2104, 0.4154, 0.8149], ["N", 0.5207, 0.7965, 0.6593], ["O", 0.4822, 0.4803, 0.9645], ["B", 0.5422, 0.0045, 0.7244], ["Si", 0.8462, 0.5087, 0.632], ["N", 0.983, 0.8101, 0.6662], ["B", 0.4433, 0.4808, 0.7458], ["B", 0.9524, 0.8143, 0.6343], ["O", 0.3686, 0.7116, 0.8753], ["B", 0.8773, 0.6379, 0.9395], ["N", 0.3113, 0.216, 0.959], ["B", 0.6339, 0.4002, 0.8671], ["B", 0.8075, 0.4227, 0.9533], ["B", 0.3362, 0.2135, 0.7352], ["B", 0.3887, 0.6734, 0.6457], ["O", 0.349, 0.6867, 0.6186], ["O", 0.3789, 0.9827, 0.7892], ["O", 0.2196, 0.9608, 0.9354], ["O", 0.1504, 0.362, 0.9674], ["B", 0.2279, 0.6817, 0.7119], ["O", 0.8507, 0.4985, 0.6658], ["O", 0.9858, 0.9436, 0.6201], ["Si", 0.8462, 0.0061, 0.9509], ["N", 0.8706, 0.674, 0.6201], ["Si", 0.9897, 0.8757, 0.7599], ["Si", 0.9911, 0.3285, 0.887], ["Si", 0.7697, 0.6277, 0.7345], ["B", 0.3099, 0.1647, 0.6781], ["B", 0.0927, 0.0262, 0.88], ["O", 0.2853, 0.2583, 0.6625], ["O", 0.0695, 0.8879, 0.8745], ["B", 0.3593, 0.5394, 0.6878], ["O", 0.2609, 0.705, 0.7419], ["N", 0.0076, 0.0114, 0.9607], ["B", 0.9643, 0.1073, 0.7358], ["O", 0.9066, 0.109, 0.7104], ["O", 0.812, 0.499, 0.9294], ["O", 0.0257, 0.342, 0.9201], ["O", 0.4769, 0.0139, 0.6197], ["O", 0.7953, 0.281, 0.6977], ["B", 0.0284, 0.8118, 0.8488], ["Si", 0.5096, 0.124, 0.7718], ["B", 0.3864, 0.3651, 0.9477], ["O", 0.2735, 0.5564, 0.8233], ["O", 0.4338, 0.5216, 0.8622], ["B", 0.5712, 0.9182, 0.6776]]}, "definitions": "The barrier for holes is the channel's valence edge less the insulator's, and that for electrons is the insulator's conduction edge less the channel's. By our own rule, the glass's valence edge passes over one filled level for every 20 anions, which in oxides usually puts it 0.2 to 0.7 eV under the highest, and with nitrogen can put it further. Its conduction edge passes over up to as many empty levels that are spread over fewer than ten atoms.", "run_times": ["r²SCAN and HSE06 on the channel's crystal (8 atoms): 8 s on 16 vCPUs (Intel Xeon).", "melt, quench and vibrations of the glass with PET-MAD, 6 runs (127 atoms): 1,060 to 2,580 s each on 4 vCPUs (AMD EPYC, Intel Xeon).", "r²SCAN relaxation of the glass in the DFT code, 6 runs (127 atoms): 140 to 562 s each on 16 vCPUs (AMD EPYC, Intel Xeon).", "levels of the glass in the DFT code, once with HSE06 and twice with dielectric-dependent PBE0, 6 runs (127 atoms): 195 to 533 s each on 16 vCPUs (AMD EPYC, Intel Xeon).", "melt and quench of the insulator on the channel with PET-MAD, 10 runs (301 atoms): 1,442 to 1,920 s each on 16 vCPUs (AMD EPYC).", "r²SCAN relaxation of the stack in the DFT code, 10 runs (397 atoms): 158 to 497 s each on 16 vCPUs (AMD EPYC, Intel Xeon)."]}